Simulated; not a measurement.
{"formula": "NaCrO2", "space_group": "R-3m", "property": "surface energy and band edges", "of": {"face": "(1 0 -1 1)", "termination": "half a plane of Na, with O at 0.59 Å beneath it as cut"}, "method": {"name": "r²SCAN+U (U = 1 eV on Cr) on a slab, with HSE06 for the band edges that are marked so", "program": "dft", "known_error": "Magnets with a gap are untested, and on ten faces of other crystals ionisation energies were on average 0.8 eV too low in r²SCAN and 0.4 eV off in HSE06, and up to 1.7 and 1.1 too low. No slab in those tests had a U."}, "notes": ["Those differ slightly, which adds to the error of any difference between the runs, and can by itself fail a check.", "The slab was started in the crystal's magnetic order, and no other was tried at the face.", "The band edges are the crystal's own, and leave out the face's states in the gap.", "The moments are sizes, for each element's outermost atoms, however deep those lie. Each is within a sphere whose radius is about 0.4 of its atom's shortest bond, so a change in that bond at the face changes the value by that alone.", "The cut leaves half of one plane on each side, and a face that ends in a whole plane can have very different values.", "The cut breaks 18.8 Na–O (2.34 to 2.35 Å) and 12.5 Cr–O (2.02 Å) bonds per nm², for the two new faces together.", "With a U, the d or f electrons at a face may have several states, and no other was sought.", "The slab is bare and stoichiometric. A learned potential (PET-OMat) chose its cut and starting positions, from which r²SCAN+U relaxed it, with its middle held. A reconstruction may have been missed.", "The remaining notes are on the crystal's structure and ground state.", "In our tests on oxides, the gap in r²SCAN with a U missed measured ones by 0.5 eV on average, and was about as often too wide as too narrow.", "r²SCAN+U can choose the wrong magnetic order, or give one to a crystal that really has none."], "caution": "Some of these results are doubtful; see the notes after them.", "structure": {"cell": {"a": 2.977, "c": 15.889}, "sites": [["Na", "3a", 0, 0, 0], ["Cr", "3b", 0, 0, 0.5], ["O", "6c", 0, 0, 0.233]], "relaxed_in": "r²SCAN+U (U = 1 eV on Cr)", "starting_structure": "a calculated one from the Materials Project", "slab": {"atoms": 96, "thickness_A": 15.3, "surface_cell": {"a": 5.94, "b": 10.74, "gamma": 90.0}}}, "values": {"surface_energy_J_per_m2": 1.58, "ionisation_energy_eV": 3.72, "electron_affinity_eV": 0.38, "ionisation_energy_hse06_eV": 4.61, "electron_affinity_hse06_eV": -0.24, "gap_at_face_eV": 2.22, "filled_surface_states_above_valence_top_eV": 0.37, "empty_surface_states_below_conduction_bottom_eV": 0.76, "tensile_surface_stress_averaged_over_directions_N_per_m": 0.7, "outer_atoms_move_out_from_slab_middle_A": {"Na": 0.11}, "moment_within_spheres_of_topmost_atoms_μB": {"Cr": 2.34}, "their_moment_within_spheres_in_the_crystal_μB": {"Cr": 2.45}}, "ground_state": {"method": "r²SCAN+U", "program": "dft", "energy_above_hull_meV_per_atom": 0, "magnetic_order": "antiferromagnetic"}, "notes_on_the_results": {"notes": ["The lowest of the face's empty states lies only 1.14 eV under the vacuum level, and so may reach well outside the face.", "The remaining notes are on the crystal's structure and ground state.", "A non-collinear magnetic order, of which none was calculated, is likely to be lower.", "In its magnetic order, a distortion strains the crystal by up to 0.3% and shifts atoms by up to 0.01 Å, which is averaged out in the structure that is given."]}, "run_times": {"this_property": ["The learned potential PET-OMat, first guess at the structure, which DFT may not use (16 atoms): 8 s on 4 vCPUs (AMD EPYC).", "The learned potential PET-OMat, screening and relaxations of candidate slabs, 4 runs: from 34 s (at most 96 atoms, 1 face) to 3.3 min (at most 200 atoms, 3 faces) on 16 vCPUs (AMD EPYC), summing to 7.8 min.", "r²SCAN+U relaxation in a fixed cell, 8 runs (spin-polarised, cell with vacuum): from 23 s (48 atoms, 9 k-points, 5 steps) to 2.8 min (48 atoms, 49 k-points, 2 steps) on 16 vCPUs (AMD EPYC), summing to 12 min.", "r²SCAN+U single point, 10 runs (spin-polarised): from 10 s (48 atoms, 6 k-points, cell with vacuum) to 92 s (96 atoms, 15 k-points, cell with vacuum) on 16 vCPUs (AMD EPYC), summing to 8.4 min.", "r²SCAN+U single point (16 atoms, 80 k-points, spin-polarised): 15 s on 4 vCPUs (AMD EPYC).", "r²SCAN+U single point (16 atoms, 96 k-points, spin-polarised): 20 s on 4 vCPUs (Intel Xeon Platinum 8488C).", "r²SCAN+U single point (16 atoms, 1,430 k-points, spin-polarised): 23 s on 16 vCPUs (AMD EPYC).", "r²SCAN+U single point with band energies, 3 runs (spin-polarised, cell with vacuum): from 2.6 min (80 atoms, 16 k-points, bands at 29 k-points) to 3.5 min (96 atoms, 8 k-points, bands at 18 k-points) on 16 vCPUs (AMD EPYC), summing to 9.2 min.", "r²SCAN+U single point with band energies, 2 runs (16 atoms, bands at 1 k-point, spin-polarised): 9 s (36 k-points) and 12 s (48 k-points) on 4 vCPUs (AMD EPYC).", "HSE06 single point with band energies (16 atoms, 36 k-points, bands at 4 k-points, spin-polarised): 34 s on 16 vCPUs (AMD EPYC).", "HSE06 single point, 3 runs (6 k-points, spin-polarised, cell with vacuum): from 2.2 min (48 atoms) to 5.7 min (64 atoms) on 16 vCPUs (AMD EPYC), summing to 13 min.", "r²SCAN+U relaxation in a fixed cell (32 atoms, 12 k-points, spin-polarised, cell with vacuum, 4 steps): 2.2 min on 16 vCPUs (AMD EPYC).", "r²SCAN+U single point, 3 runs (spin-polarised, cell with vacuum): from 88 s (32 atoms, 16 k-points) to 16 min (48 atoms, 110 k-points) on 16 vCPUs (AMD EPYC), summing to 22 min.", "HSE06 single point (32 atoms, 16 k-points, spin-polarised, cell with vacuum): 47 min on 16 vCPUs (AMD EPYC).", "Together these used 33 vCPU-hours.", "These runs were for 4 cuts of its faces together."]}}